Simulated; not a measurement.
{"formula": "KLiBiF6", "space_group": "P-31c", "property": "orbital make-up of the electronic states", "method": {"name": "r²SCAN, with Löwdin's projections of the states", "program": "our DFT code", "known_error": "In our tests on 61 crystals, our DFT code and VASP agreed within 0.05 eV on a centre and 1 point on a share nine times in ten, but another choice of orbitals often changes a share by 10 to 60% of itself, and typically moves a centre by 0.1 eV, or by 0.3 for an early metal's d and 0.7 for a metal's p."}, "notes": ["Our DFT code projects the states on free atoms' orbitals, made orthogonal by Löwdin's method, and our own script averages over energy, so counts and shares are approximate.", "A shell's centre is the mean energy of the middle 80% of its filled states, over all its element's atoms, and its marks are the means around their 10% and 90% points. Its count includes its share of the bonds, so a formally empty shell has one too.", "What a shell has below the lowest energy that is counted, as in the 2s bands of N, O and F, is left out, so its count can be short.", "Energies are from the valence-band top, and states are counted down to −12 eV, or −17 for K 3p and Bi 6s. A shell may have gaps between its marks, so its centre is a mean and needn't be a level. Weight in a distant band can pull a mark far out, and the centre too.", "The shares of the highest filled and the lowest empty state are means over any states that are degenerate with them. Those within 0.3 eV can differ, since a flatter band nearby can outweigh that state.", "The rest of the states lies in shells that aren't named, such as most elements' outer s, or in no orbital, as between the atoms. Most metals' empty p shells aren't projected on, so their neighbours' counts and shares take in part of that weight.", "These states are calculated without spin–orbit coupling, which would split Bi 6p.", "The remaining notes are on the crystal's structure and ground state.", "r²SCAN can choose the wrong magnetic order, or give one to a crystal that really has none."], "caution": "The crystal's structure or ground state is in some doubt; see the notes after the results.", "values": {"filled_shells": {"K 3p": {"electrons_per_atom": 6.0, "centre_eV": -11.0, "lower_mark_eV": -11.0, "upper_mark_eV": -11.0}, "Bi 6s": {"electrons_per_atom": 1.5, "centre_eV": -8.19, "lower_mark_eV": -9.8, "upper_mark_eV": -0.1}, "Bi 6p": {"electrons_per_atom": 0.9, "centre_eV": -4.91, "lower_mark_eV": -5.2, "upper_mark_eV": -4.3}, "F 2p": {"electrons_per_atom": 5.6, "centre_eV": -3.32, "lower_mark_eV": -4.9, "upper_mark_eV": -2.7}}, "shares_within_0.3_eV_of_the_valence_band_top_percent": {"F 2p": 64, "Bi 6s": 31, "the rest": 5}, "shares_within_0.3_eV_of_the_conduction_band_bottom_percent": {"F 2p": 64, "Bi 6s": 32, "the rest": 4}, "shares_of_the_highest_filled_state_percent": {"F 2p": 65, "Bi 6s": 33, "the rest": 2}, "shares_of_the_lowest_empty_state_percent": {"F 2p": 63, "Bi 6s": 28, "the rest": 9}}, "structure": {"cell": {"a": 5.517, "c": 11.476}, "sites": [["K", "2b", 0, 0, 0], ["Li", "2c", "1/3", "2/3", 0.25], ["Bi", "2d", "2/3", "1/3", 0.25], ["F", "12i", 0.0122, 0.3778, 0.1491]], "relaxed_in": "r²SCAN", "starting_structure": "a calculated one from the Alexandria database"}, "ground_state": {"method": "r²SCAN", "program": "our DFT code", "energy_above_hull_meV_per_atom": 96, "magnetic_order": "antiferromagnetic"}, "notes_on_the_results": {"notes": ["The highest energy at which K 3p holds most of the states is −10.94 eV, and the next band begins 1.15 eV above that.", "The remaining notes are on the crystal's structure and ground state.", "Each spin is spread over several atoms or lies between them. The spin density's absolute value adds up to 1.09 μB per formula unit, and the moments within atomic spheres, without their signs, to 0.86. The state that counts as parallel spins has a net moment of 1.00 μB per formula unit.", "The ground state's band edges weren't searched for again with spin–orbit coupling, so its gap with that may be too wide.", "Where a spin is spread over several atoms, as here, the gap in r²SCAN was typically about half of HSE06's in our tests.", "By the formula's charges, its Bi has a partly filled s shell, so in the real crystal those ions may split into two valences, and have no moments. In our tests the lowest forms of BaBiO₃, SrBiO₃ and BiO₂ had two Bi sites and no moments."]}, "run_times": {"this_property": ["Our DFT code, r²SCAN single point with density of states (36 atoms, 54 k-points, 300-point k-mesh for the density of states, spin-polarised): 4.3 min on 16 vCPUs (Intel Xeon)."]}}